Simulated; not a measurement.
{"formula": "CuZnSn2As4", "space_group": "I-4", "property": "Mössbauer parameters", "of": {"nucleus": "119Sn"}, "method": {"name": "r²SCAN+rVV10", "program": "dft", "known_error": "In our tests its isomer shifts missed 27 measured ones by 0.12 mm/s on average, and its splittings were typically a quarter off, and too large for tin(II)."}, "notes": ["The parameters are for atoms at rest. Velocities are for the γ ray of 23.87 keV. The splitting has the sign of eQVzz, for the excited level's tabulated quadrupole moment Q of −132 mb (Stone, IAEA, INDC(NDS)-0833, 2021). A site's number counts its element's sites in the structure's order.", "The isomer shift is against CaSnO₃ or SnO₂, from the density at the nucleus by a straight line that is fitted to the measured shifts of 27 sites. How well it ranks similar crystals hasn't been tested.", "Spin–orbit coupling is left out, which can move the gradients at and beside Sn. In our tests it moved some heavy elements' by next to nothing, and Bi's in Bi₂Se₃ by over half."], "structure": {"cell": {"a": 5.771, "c": 11.628}, "sites": [["Cu", "2a", 0, 0, 0], ["Zn", "2c", 0, 0.5, 0.25], ["Sn", "2b", 0, 0, 0.5], ["Sn", "2d", 0, 0.5, 0.75], ["As", "8g", 0.2163, 0.2427, 0.1219]], "relaxed_in": "r²SCAN+rVV10", "starting_structure": "a calculated one from the Open Quantum Materials Database"}, "values": {"sites": {"Sn1": {"isomer_shift_mm_per_s": 1.91, "quadrupole_splitting_mm_per_s": 0.03, "Vzz_1e21_V_per_m2": -0.33, "asymmetry": 0, "Vzz_axis": "along c"}, "Sn2": {"isomer_shift_mm_per_s": 1.9, "quadrupole_splitting_mm_per_s": -0.03, "Vzz_1e21_V_per_m2": 0.32, "asymmetry": 0, "Vzz_axis": "along c"}}, "mean_isomer_shift_mm_per_s": 1.9}, "ground_state": {"method": "r²SCAN+rVV10", "program": "dft", "energy_above_hull_meV_per_atom": 33, "magnetic_order": "none"}, "notes_on_the_results": {"notes": ["By Löwdin's projections, Sn1's valence shell holds 1.34 s and 2.23 p electrons, of which the p orbital along the axis of Vzz holds 0.76 electrons, and the two across it 0.74 each on average; Sn2's valence shell holds 1.33 s and 2.23 p electrons, of which the p orbital along the axis of Vzz holds 0.74 electrons, and the two across it 0.74 each on average. These counts move charge from anions to cations, so they compare only between sites with like neighbours, and to about 0.03 electron. In our tests an imbalance of under 0.2 electron followed the gradient poorly. In a few test crystals an s electron was worth about +3.6 mm/s of shift, and a p electron −0.4."]}, "run_times": {"this_property": ["r²SCAN+rVV10 single point with electric field gradients, 2 runs (8 atoms): 21 s (972 k-points) and 40 s (2,000 k-points) on 16 vCPUs (AMD EPYC).", "r²SCAN+rVV10 single point (8 atoms, 432 k-points): 50 s on 4 vCPUs (AMD EPYC).", "Together these used 20 vCPU-minutes."]}}